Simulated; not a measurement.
{"formula": "Y3Au2Al4", "space_group": "C2/m", "property": "plasma frequency and Fermi velocity", "method": {"name": "r²SCAN", "program": "The DFT code and BoltzTraP2 26.3.1", "known_error": "In our tests on 28 metals, its plasma frequencies missed the measured ones by 13% in the median and were mostly too high, most of all in the magnets Fe and FeSn, at 1.7 and 2.6 times the measured."}, "notes": ["BoltzTraP2 interpolated the bands from 852 irreducible k-points. The sums over the Fermi surface are at 300 K, without spin–orbit coupling. The plasma frequency is Drude's, unscreened. All electrons are taken to have one mean free path λ, which isn't calculated. Correlations that make electrons heavier are left out."], "structure": {"cell": {"a": 10.702, "b": 4.514, "c": 8.556, "beta": 112.43}, "sites": [["Y", "2a", 0, 0, 0], ["Y", "4i", 0.3248, 0, 0.3464], ["Au", "4i", 0.4013, 0, 0.7299], ["Al", "4i", 0.026, 0, 0.3612], ["Al", "4i", 0.2649, 0, 0.9257]], "relaxed_in": "r²SCAN", "starting_structure": "a calculated one from the Alexandria database"}, "values": {"plasma_frequency_eV": 2.96, "rms_fermi_velocity_1e5_m_per_s": 4.27, "resistivity_times_mean_free_path_1e-16_ohm_m2": 25.9, "lowest_plasma_frequency_eV": 2.37, "highest_plasma_frequency_eV": 3.71, "resistivity_times_mean_free_path_along_best_axis_1e-16_ohm_m2": 17.3, "resistivity_times_mean_free_path_along_worst_axis_1e-16_ohm_m2": 38.7}, "ground_state": {"method": "r²SCAN", "program": "dft", "energy_above_hull_meV_per_atom": 35, "magnetic_order": "none"}, "notes_on_the_results": {"notes": ["The plasma frequency is 3.71 eV at 4° from the normal to the bc plane, 2.61 at 4° from c and 2.37 along b, with a root mean square of 2.96. On their own k-mesh, these sums have 0.39 states per eV and atom at the Fermi level.", "The resistivity times λ is 17.3 × 10⁻¹⁶ Ω m² at 7° from the normal to the bc plane, 31.2 at 7° from c and 38.7 along b, with a harmonic mean of 25.9."]}, "run_times": {"this_property": ["r²SCAN single point with band energies, 5 runs (9 atoms, 240 k-points): from 9 s (bands at 116 k-points) to 22 s (bands at 852 k-points) on 16 vCPUs (AMD EPYC), summing to 76 s.", "BoltzTraP2, band interpolation and Boltzmann transport, 3 runs (9 atoms, 6 bands): from 5 s (116 irreducible k-points) to 6 s (852 irreducible k-points) on 4 vCPUs (AMD EPYC), summing to 16 s.", "Together these used 21 vCPU-minutes."]}}